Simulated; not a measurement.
{"series": "Capture at the levels of Sn_Si–v_O in α-quartz SiO₂", "what_changes": "the charge", "about": "These values are gathered from the members' own records, and the series may have further members that aren't given here. A pair of members is compared in the methods that have both. The methods disagree on it if two put it in opposite orders, each by more than any stated margin, and it's otherwise too close to tell if one is within that margin. Signs are counted likewise. A percentage is null where the mean size is within the margin. Agreement between methods doesn't show that they're right.", "quantities": [{"quantity": "the level above the valence band, in eV", "methods_and_checks": ["DFT, in supercells of 120 to 224 sites, with the screened hybrid HSE06, r²SCAN with 1/ε∞ of exact exchange (DD-r²SCAN), the middle-range hybrid HISS and plain r²SCAN. Each has its own band edges and its own curves, along the line between the two charges' minima. A small v is a vacancy. HSE06's levels passed their lab check, missing 55 measured ones, mostly in Si, Ge and GaN, by 0.13 eV on average (10% of the gap), while HISS's and r²SCAN's failed it. HSE06's differences within a host missed by 0.14 eV, nearly their own mean size, its only three in oxides were about 0.4 eV too shallow, and no gate oxide or silicon nitride was checked."], "members": [{"member": "(+2/+1)", "note": "+1 is never the stable charge. Its own record has further notes. In Sn_Si–v_O(+2), Sn has left its site. Its +2 is a form that was reached from a neighbouring charge, 0.18 eV (2% of the gap) under the search's, and other members may have such a form uncounted.", "HSE06": 2.05, "DD-r²SCAN": 3.61, "HISS": 2.71, "r²SCAN": 1.13}, {"member": "(+1/0)", "note": "+1 is never the stable charge. Its own record has further notes.", "HSE06": 1.81, "DD-r²SCAN": 3.54, "HISS": 2.47, "r²SCAN": 1.04}, {"member": "(0/-1)", "note": "Its own record has further notes.", "HSE06": 6.44, "DD-r²SCAN": 8.24, "HISS": 7.31, "r²SCAN": 5.45}, {"member": "(-1/-2)", "note": "Its own record has further notes. The search for starts, in HSE06 or r²SCAN, met a state well under its own lowest Sn_Si–v_O(-2), at this charge or another, in which the host had rearranged further or another defect had formed. That state wasn't taken as a start.", "HSE06": 7.09, "DD-r²SCAN": 9.08, "HISS": 7.97, "r²SCAN": 6.22}], "agreement": {"margin": 0.03, "all methods": {"on_each_member's_sign": {"agree": 4, "disagree": 0}, "on_each_pair's_order": {"agree": 6, "disagree": 0}}, "DD-r²SCAN against HSE06": {"on_each_member's_sign": {"agree": 4, "disagree": 0}, "on_each_pair's_order": {"agree": 6, "disagree": 0}, "mean_difference": 1.77, "mean_absolute_difference_as_percent_of_the_mean_size": 40.7, "mean_absolute_difference_in_changes_between_members_as_percent_of_their_mean_size": 6.7}, "HISS against HSE06": {"on_each_member's_sign": {"agree": 4, "disagree": 0}, "on_each_pair's_order": {"agree": 6, "disagree": 0}, "mean_difference": 0.767, "mean_absolute_difference_as_percent_of_the_mean_size": 17.7, "mean_absolute_difference_in_changes_between_members_as_percent_of_their_mean_size": 4.3}, "r²SCAN against HSE06": {"on_each_member's_sign": {"agree": 4, "disagree": 0}, "on_each_pair's_order": {"agree": 6, "disagree": 0}, "mean_difference": -0.888, "mean_absolute_difference_as_percent_of_the_mean_size": 20.4, "mean_absolute_difference_in_changes_between_members_as_percent_of_their_mean_size": 3.5}}}, {"quantity": "the mean of the two charges' relaxation energies, in eV", "methods_and_checks": ["DFT, in supercells of 120 to 224 sites, with the screened hybrid HSE06, r²SCAN with 1/ε∞ of exact exchange (DD-r²SCAN), the middle-range hybrid HISS and plain r²SCAN. Each has its own band edges and its own curves, along the line between the two charges' minima. A small v is a vacancy. These missed their lab check: 20 in HSE06, mostly in GaN, were too large by 0.17 eV on average (53% of their mean), as an offset and not a factor, though changes within a host were good to 28%."], "members": [{"member": "(+2/+1)", "note": "+1 is never the stable charge. Its own record has further notes. In Sn_Si–v_O(+2), Sn has left its site. Its +2 is a form that was reached from a neighbouring charge, 0.18 eV (2% of the gap) under the search's, and other members may have such a form uncounted.", "HSE06": 2.49, "DD-r²SCAN": 2.77, "HISS": 2.72, "r²SCAN": 2.35}, {"member": "(+1/0)", "note": "+1 is never the stable charge. Its own record has further notes. r²SCAN's rests on an extended curve.", "HSE06": 2.21, "DD-r²SCAN": 2.53, "HISS": 2.47, "r²SCAN": 2.02}, {"member": "(0/-1)", "note": "Its own record has further notes. r²SCAN's rests on an extended curve.", "HSE06": 1.69, "DD-r²SCAN": 1.88, "HISS": 1.85, "r²SCAN": 1.63}, {"member": "(-1/-2)", "note": "Its own record has further notes.", "HSE06": 1.31, "DD-r²SCAN": 1.4, "HISS": 1.39, "r²SCAN": 1.24}], "agreement": {"margin": 0.03, "all methods": {"on_each_member's_sign": {"agree": 4, "disagree": 0}, "on_each_pair's_order": {"agree": 6, "disagree": 0}}, "DD-r²SCAN against HSE06": {"on_each_member's_sign": {"agree": 4, "disagree": 0}, "on_each_pair's_order": {"agree": 6, "disagree": 0}, "mean_absolute_difference_as_percent_of_the_mean_size": 11.4, "mean_absolute_difference_in_changes_between_members_as_percent_of_their_mean_size": 19.2}, "HISS against HSE06": {"on_each_member's_sign": {"agree": 4, "disagree": 0}, "on_each_pair's_order": {"agree": 6, "disagree": 0}, "mean_difference": 0.183, "mean_absolute_difference_as_percent_of_the_mean_size": 9.5, "mean_absolute_difference_in_changes_between_members_as_percent_of_their_mean_size": 15.0}, "r²SCAN against HSE06": {"on_each_member's_sign": {"agree": 4, "disagree": 0}, "on_each_pair's_order": {"agree": 6, "disagree": 0}, "mean_difference": -0.115, "mean_absolute_difference_as_percent_of_the_mean_size": 6.0, "mean_absolute_difference_in_changes_between_members_as_percent_of_their_mean_size": 11.3}}}, {"quantity": "the classical barrier to capturing an electron, in eV, where the level is in the gap and the curves give one under 2.5", "methods_and_checks": ["DFT, in supercells of 120 to 224 sites, with the screened hybrid HSE06, r²SCAN with 1/ε∞ of exact exchange (DD-r²SCAN), the middle-range hybrid HISS and plain r²SCAN. Each has its own band edges and its own curves, along the line between the two charges' minima. A small v is a vacancy. These missed their lab check: half of 16 in HSE06 were 0.12 to 2.3 eV where the measured activation energy is under 0.09, so a high one doesn't show that the real capture is slow."], "members": [{"member": "(+2/+1)", "note": "+1 is never the stable charge. Its own record has further notes. In Sn_Si–v_O(+2), Sn has left its site. Its +2 is a form that was reached from a neighbouring charge, 0.18 eV (2% of the gap) under the search's, and other members may have such a form uncounted. HSE06's is not found, as the level stops moving."}, {"member": "(+1/0)", "note": "+1 is never the stable charge. Its own record has further notes. HSE06's is over 2.5."}, {"member": "(0/-1)", "note": "Its own record has further notes. DD-r²SCAN's and r²SCAN's rest on an extended curve.", "HSE06": 0.02, "DD-r²SCAN": 0.02, "HISS": 0.01, "r²SCAN": 0.05}, {"member": "(-1/-2)", "note": "Its own record has further notes.", "HSE06": 0.07, "DD-r²SCAN": 0.0, "HISS": 0.03}]}, {"quantity": "the classical barrier to capturing a hole, in eV, where the level is in the gap and the curves give one under 2.5", "methods_and_checks": ["DFT, in supercells of 120 to 224 sites, with the screened hybrid HSE06, r²SCAN with 1/ε∞ of exact exchange (DD-r²SCAN), the middle-range hybrid HISS and plain r²SCAN. Each has its own band edges and its own curves, along the line between the two charges' minima. A small v is a vacancy. These missed their lab check: half of 16 in HSE06 were 0.12 to 2.3 eV where the measured activation energy is under 0.09, so a high one doesn't show that the real capture is slow."], "members": [{"member": "(+2/+1)", "note": "+1 is never the stable charge. Its own record has further notes. In Sn_Si–v_O(+2), Sn has left its site. Its +2 is a form that was reached from a neighbouring charge, 0.18 eV (2% of the gap) under the search's, and other members may have such a form uncounted.", "HSE06": 0.0}, {"member": "(+1/0)", "note": "+1 is never the stable charge. Its own record has further notes. r²SCAN's rests on an extended curve.", "HSE06": 0.01, "HISS": 0.01}, {"member": "(0/-1)", "note": "Its own record has further notes. HSE06's is over 2.5."}, {"member": "(-1/-2)", "note": "Its own record has further notes. HSE06's is over 2.5."}]}]}